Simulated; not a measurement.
{"formula": "Ti2Nb5Mo4", "space_group": "C2/m", "property": "relaxed structure and formation energy", "method": {"name": "r²SCAN", "program": "dft", "known_error": "On alloys and other crystals with few anions or none in our tests, it missed measured formation enthalpies by 0.05 eV per atom and volumes by 1.5% on average. Its competing phases and elements may have used any of our builds. Put on one zero, their energies agreed within 0.13 meV per atom in nine of ten, but about one magnetic run in fifty ended in another state."}, "notes": ["A learned potential took the relaxation's first steps, and DFT finished it. No distortion of lower symmetry was looked for, except any that an order of spins or orbitals brings, so the crystal may be unstable against one.", "The hull is built from a list of measured and predicted phases of these elements, in the same method. Most of those were relaxed by a learned potential and then loosely by DFT, which in a few left the potential's cell as it was.", "In our tests the cohesive energies of 22 transition metals missed by 0.4 eV per atom on average, and a compound carries its elements' errors in proportion.", "The states at the Fermi level are averaged over about 0.1 eV.", "A label such as Nb1 counts that element's sites, in the structure's order.", "The formation energy is relative to ω-Ti (lower in r²SCAN than its usual form), bcc Nb and bcc Mo.", "Our list of phases has no other structure of this formula, so none was compared."], "structure": {"cell": {"a": 16.294, "b": 3.229, "c": 7.347, "beta": 107.1}, "sites": [["Ti", "4i", 0.085, 0, 0.4485], ["Nb", "2a", 0, 0, 0], ["Nb", "4i", 0.1767, 0, 0.9045], ["Nb", "4i", 0.2659, 0, 0.3581], ["Mo", "4i", 0.3651, 0, 0.8182], ["Mo", "4i", 0.4525, 0, 0.2737]], "relaxed_in": "r²SCAN", "before_relaxation": {"source": "a calculated one from the Alexandria database", "space_group": "C2/m", "cell": {"a": 16.434, "b": 3.231, "c": 7.328, "beta": 106.68}, "sites": [["Ti", "4i", 0.0859, 0, 0.4495], ["Nb", "2a", 0, 0, 0], ["Nb", "4i", 0.177, 0, 0.9054], ["Nb", "4i", 0.2677, 0, 0.3594], ["Mo", "4i", 0.3643, 0, 0.8176], ["Mo", "4i", 0.4539, 0, 0.2743]]}}, "values": {"formation_energy_eV_per_atom": -0.074, "energy_above_hull_meV_per_atom": 31, "cohesive_energy_eV_per_atom": 5.9, "band_gap_eV": 0.0, "states_at_fermi_level_per_eV_per_atom": 1.08, "unenhanced_sommerfeld_coefficient_mJ_per_K2_per_mol_of_atoms": 2.56, "density_g_per_cm3": 8.49, "volume_Å3_per_atom": 16.79, "magnetic_order": "none", "dimensions_of_bonding": 3, "is_polar": false, "nearest_neighbours_Å": {"Nb–Mo": 2.67, "Ti–Mo": 2.7}, "neighbours": {"Ti": "6 Mo (2 at 2.70, 2 at 2.81 and 2 at 2.84 Å), 5 Nb at 2.92 to 3.24 Å and 3 Ti (1 at 3.08 and 2 at 3.23 Å)", "Nb1": "8 Mo (4 at 2.74 and 4 at 2.86 Å), 4 Nb (2 at 3.16 and 2 at 3.23 Å) and 2 Ti at 3.18 Å", "Nb2": "5 Mo (2 at 2.67, 2 at 2.83 and 1 at 3.31 Å), 8 Nb at 2.87 to 3.23 Å and 1 Ti at 3.24 Å", "Nb3": "4 Mo (2 at 2.69, 1 at 3.28 and 1 at 3.29 Å), 7 Nb (4 at 2.80 to 2.87 and 3 at 3.22 to 3.23 Å) and 3 Ti (2 at 2.92 and 1 at 3.21 Å)", "Mo1": "8 Nb (6 at 2.69 to 2.83 and 2 at 3.29 to 3.31 Å), 2 Ti at 2.84 Å and 4 Mo (3 at 3.23 and 1 at 3.24 Å)", "Mo2": "5 Nb (2 at 2.67, 2 at 2.86 and 1 at 3.28 Å), 4 Ti (2 at 2.70 and 2 at 2.81 Å) and 5 Mo (4 at 3.23 and 1 at 3.24 Å)"}, "lowest_mixture_of_other_formulas": [{"formula": "Nb3Mo2", "space_group": "I4/mmm", "share_of_atoms": 0.758, "formation_energy_eV_per_atom": -0.117, "structure_is_from": "Alexandria"}, {"formula": "Ti2Mo", "space_group": "C2/m", "share_of_atoms": 0.182, "formation_energy_eV_per_atom": -0.087, "structure_is_by_analogy": true}, {"formula": "Ti", "share_of_atoms": 0.061}], "energy_above_that_mixture_meV_per_atom": 31}, "notes_on_the_results": {"notes": ["The relaxed crystal is itself among the listed phases, one from Alexandria.", "No lower state came from starting with parallel or opposed spins."]}, "run_times": {"relaxation_and_ground_state": ["The learned potential PET-MAD, first guess at the structure, which DFT may not use (11 atoms): 10 s on 4 vCPUs (Intel Xeon).", "r²SCAN single point, 2 runs (11 atoms): 16 s (192 k-points, light settings) and 22 s (60 k-points, spin-polarised) on 4 vCPUs (AMD EPYC).", "r²SCAN single point, 18 runs: from 7 s (11 atoms, 192 k-points, spin-polarised, light settings) to 37 s (22 atoms, 96 k-points, spin-polarised, light settings) on 16 vCPUs, summing to 4.7 min.", "r²SCAN relaxation (11 atoms, 225 k-points, 7 steps): 20 s on 16 vCPUs (AMD EPYC).", "r²SCAN single point with band energies (11 atoms, 288 k-points, bands at 386 k-points): 19 s on 16 vCPUs (AMD EPYC).", "Together these used 88 vCPU-minutes."]}}